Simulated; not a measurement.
{"formula": "RbKMg2As2", "space_group": "P4mm", "property": "effective masses", "method": {"name": "r²SCAN+rVV10 without spin–orbit coupling or phonons, as the bare bands' conductivity masses, averaged over each edge's carriers at 300 K", "program": "The DFT code and BoltzTraP2 26.3.1", "known_error": "In our tests against HSE06 with spin–orbit coupling, r²SCAN's mean masses were 8% off for the electrons of 12 semiconductors and 13% off for the holes of nine, which were mostly too light."}, "notes": ["A carrier's mass is the harmonic mean over directions.", "The distance to the next band is the least at one k-point, among the states within 0.1 eV of the edge.", "Spin–orbit coupling splits a degenerate valence top, and can make the holes' density-of-states mass lighter.", "The remaining notes are on the crystal's structure and ground state.", "The gap in r²SCAN+rVV10 is typically 20 to 30% too narrow, by our tests."], "values": {"electron_mass_mₑ": 0.18, "electron_masses_by_direction_mₑ": {"in the ab plane": 0.17, "along c": 0.19}, "electron_density_of_states_mass_mₑ": 0.17, "effective_density_of_conduction_states_at_300_K_per_cm3": 1.8e+18, "conduction_bottom_at": "Γ", "distance_to_the_next_conduction_band_eV": 0.47, "hole_mass_mₑ": 0.81, "hole_masses_by_direction_mₑ": {"in the ab plane": 0.56, "along c": 6.8}, "hole_density_of_states_mass_mₑ": 2.4, "effective_density_of_valence_states_at_300_K_per_cm3": 9.5e+19, "valence_top_at": "Z", "distance_to_the_next_valence_band_eV": 0.0}, "structure": {"cell": {"a": 4.559, "c": 7.889}, "sites": [["Rb", "1a", 0, 0, 0], ["K", "1b", 0.5, 0.5, 0.2835], ["Mg", "2c", 0.5, 0, 0.6352], ["As", "1a", 0, 0, 0.4488], ["As", "1b", 0.5, 0.5, 0.8203]], "relaxed_in": "r²SCAN+rVV10", "starting_structure": "a calculated one from the Open Quantum Materials Database"}, "ground_state": {"method": "r²SCAN+rVV10", "program": "dft", "energy_above_hull_meV_per_atom": 3, "magnetic_order": "none"}, "notes_on_the_results": {"notes": ["Two bands meet at the valence top, to within 5 meV."]}, "run_times": {"this_property": ["r²SCAN+rVV10 single point with band energies, 2 runs (6 atoms, 75 k-points): 9 s (bands at 1 k-point) and 12 s (bands at 50 k-points) on 4 vCPUs.", "r²SCAN+rVV10 single point with band energies, 5 runs (6 atoms, 75 k-points): from 4 s (bands at 186 k-points) to 9 s (bands at 320 k-points) on 16 vCPUs, summing to 32 s.", "BoltzTraP2, band interpolation and Boltzmann transport (6 atoms, 4 bands, 707 irreducible k-points): 25 s on 4 vCPUs (AMD EPYC).", "Together these used 12 vCPU-minutes."]}}